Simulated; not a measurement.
{"formula": "BaMgIrZn2", "space_group": "P4/mmm", "property": "relaxed structure and formation energy", "method": {"name": "r²SCAN", "program": "dft", "known_error": "On alloys and other crystals with few anions or none in our tests, it missed measured formation enthalpies by 0.05 eV per atom and volumes by 1.5% on average. Its competing phases and elements may have used any of our builds. Put on one zero, their energies agreed within 0.13 meV per atom in nine of ten, but about one magnetic run in fifty ended in another state."}, "notes": ["A learned potential took the relaxation's first steps, and DFT finished it. No distortion of lower symmetry was looked for, except any that an order of spins or orbitals brings, so the crystal may be unstable against one.", "The values with spin–orbit coupling rest on a further run, with no atom moved. All the others leave it out.", "The hull is built from a list of measured and predicted phases of these elements, in the same method. Most of those were relaxed by a learned potential and then loosely by DFT, which in a few left the potential's cell as it was.", "In our tests the cohesive energies of 22 transition metals missed by 0.4 eV per atom on average, and a compound carries its elements' errors in proportion.", "The states at the Fermi level are averaged over about 0.1 eV.", "The formation energy is relative to bcc Ba, hcp Mg, fcc Ir and hcp Zn.", "Our list of phases has no other structure of this formula, so none was compared."], "values": {"formation_energy_eV_per_atom": -0.334, "energy_above_hull_meV_per_atom": 32, "cohesive_energy_eV_per_atom": 3.1, "band_gap_eV": 0.0, "states_at_fermi_level_per_eV_per_atom": 0.53, "unenhanced_sommerfeld_coefficient_mJ_per_K2_per_mol_of_atoms": 1.26, "density_g_per_cm3": 6.67, "volume_Å3_per_atom": 24.13, "magnetic_order": "none", "formation_energy_with_spin_orbit_eV_per_atom": -0.328, "band_gap_with_spin_orbit_eV": 0.0, "states_at_fermi_level_with_spin_orbit_per_eV_per_atom": 0.51, "dimensions_of_bonding": 3, "is_polar": false, "nearest_neighbours_Å": {"Ir–Zn": 2.47, "Mg–Ir": 2.48, "Ba–Mg": 3.49}, "neighbours": {"Ba": "4 Mg at 3.49 Å and 8 Zn at 3.50 Å [cuboctahedron]", "Mg": "2 Ir at 2.48 Å (180° apart), 4 Ba at 3.49 Å and 8 Zn at 3.50 Å", "Ir": "4 Zn at 2.47 Å and 2 Mg at 2.48 Å", "Zn": "2 Ir at 2.47 Å (180° apart), 4 Zn at 3.49 Å, 4 Ba at 3.50 Å and 4 Mg at 3.50 Å"}, "lowest_mixture_of_other_formulas": [{"formula": "BaIrZn3", "space_group": "Imma", "share_of_atoms": 0.4, "formation_energy_eV_per_atom": -0.393, "structure_is_from": "OQMD"}, {"formula": "Mg2IrZn", "space_group": "Cmcm", "share_of_atoms": 0.28, "formation_energy_eV_per_atom": -0.406, "structure_is_by_analogy": true}, {"formula": "Mg2IrZn3", "space_group": "R-3m", "share_of_atoms": 0.18, "formation_energy_eV_per_atom": -0.386, "structure_is_from": "Alexandria"}, {"formula": "Ba6Ir", "space_group": "Pnma", "share_of_atoms": 0.14, "formation_energy_eV_per_atom": -0.181, "structure_is_from": "Alexandria"}], "energy_above_that_mixture_meV_per_atom": 32}, "structure": {"cell": {"a": 4.932, "c": 4.959}, "sites": [["Ba", "1a", 0, 0, 0], ["Mg", "1c", 0.5, 0.5, 0], ["Ir", "1d", 0.5, 0.5, 0.5], ["Zn", "2e", 0, 0.5, 0.5]], "relaxed_in": "r²SCAN", "before_relaxation": {"source": "a calculated one from the Alexandria database", "space_group": "P4/mmm", "cell": {"a": 4.992, "c": 4.994}, "sites": [["Ba", "1a", 0, 0, 0], ["Mg", "1c", 0.5, 0.5, 0], ["Ir", "1d", 0.5, 0.5, 0.5], ["Zn", "2e", 0, 0.5, 0.5]]}}, "notes_on_the_results": {"notes": ["No lower state came from starting with parallel spins."]}, "run_times": {"relaxation_and_ground_state": ["The learned potential PET-MAD, first guess at the structure, which DFT may not use (5 atoms): 11 s on 4 vCPUs (AMD EPYC).", "r²SCAN single point, 5 runs (5 atoms): from 7 s (250 k-points, light settings) to 11 s (686 k-points) on 4 vCPUs (AMD EPYC), summing to 44 s.", "r²SCAN relaxation, 2 runs (5 atoms): 16 s (320 k-points, 5 steps) and 16 s (686 k-points, 4 steps) on 4 vCPUs (AMD EPYC).", "r²SCAN single point with band energies (5 atoms, 360 k-points, bands at 186 k-points): 12 s on 4 vCPUs (AMD EPYC).", "r²SCAN single point with density of states (5 atoms, 216 k-points, 1,728-point k-mesh for the density of states): 17 s on 4 vCPUs (AMD EPYC).", "r²SCAN+SOC single point with density of states (5 atoms, 216 k-points, 1,728-point k-mesh for the density of states): 18 s on 16 vCPUs (AMD EPYC).", "Together these used 13 vCPU-minutes."]}}